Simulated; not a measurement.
{"molecule": "NEt2", "what": "The cross section and rate for the ionisation of diethylaminyl radical by electrons, with its polarisability, in the gas", "formula": "C4H10N", "smiles": "CC[N]CC", "about": "Each species is calculated as one molecule in vacuum, in its lowest form found. Molecules are chosen to fill series, and some have never been made.", "method": {"structure": "The lowest form found of the neutral, a doublet, from starts that the learned potential OrbMol-v2 proposed. It was relaxed in ωB97X-D3(BJ), in PySCF.", "cross_section": "The binary-encounter-Bethe (BEB) model of Kim and Rudd (Phys. Rev. A 50, 3954), a formula with no fitted constant, on the binding and kinetic energies of Hartree–Fock orbitals from PySCF 2.15.1. Those are in def2-TZVP. The level with the largest share (84%) of the orbital that ωB97X-D3(BJ)'s ion lacks is moved to ωB97M-V's vertical ionisation energy, as is any that lies above that, and the others keep Hartree–Fock's energies, which are often too deep. The rates depend strongly on those levels, so they're rougher than the peak. It's the total over all the ions that a collision gives, but leaves out excitation followed by autoionisation. Orbitals of like energies are listed together.", "on_G₀W₀'s_levels": "The same sum, on ωB97X-D3(BJ)'s orbitals in that basis, with their binding energies from PySCF's G₀W₀ (density-fitted, by analytic continuation), and with no level moved. Each estimates a band of the photoelectron spectrum, without spin–orbit coupling, though beyond about 20 eV a real band often breaks up into satellites. Levels that DFT puts deeper than 40 eV only keep DFT's energies, and are marked so. A level's make-up is Löwdin's, in the free atoms' orbitals. Each spin has levels of its own, which only roughly stand for the ion's multiplets.", "dipole_and_polarisability": "ωB97M-V without its VV10 term, in PySCF, with all electrons in x2c-TZVPPall and diffuse functions. The polarisability is the electronic part alone, from the dipole in small static fields."}, "checks_against_measurements": ["On 13 measured peak cross sections of main-group molecules (etchants, CO2 and halides of Si, Ga, Ge and Sn), BEB on Hartree–Fock's levels is off by a mean of 1.54 Å² (20.6%), and it misses the limits that were set beforehand (20% in values, 50% in their differences, and 85% of those with the right sign). Its mean signed error is -9.8%, and its largest is 3.71 Å². Its differences between related molecules are 38% off, and 10 of the 11 that are clearly not zero have the right sign. On those 13, BEB on G₀W₀'s levels is off by 22.7%, and misses the limits too. On 7 more (alcohols, oxides of nitrogen and C2H2), which are too few to judge, the two are off by 12.5% and 20.6%, or 16.1% and 19.5% with a rough value for SiMe4.", "The rates, and the cross sections away from the peak, aren't checked.", "On 240 measured photoelectron bands up to 20 eV, of 50 small closed-shell molecules with no metal (matched in order), G₀W₀ is off by a mean of 0.24 eV (1.6%) and at most 1.0 eV, which passes the limit of 3% that was set beforehand. On 58 measured first bands of closed shells, many with heavy atoms, G₀W₀ is off by a mean of 0.15 eV (1.3%) and at most 0.5 eV, which passes the limit of 3% that was set beforehand. Radicals' aren't checked.", "On 16 measured polarisabilities (of hydrides, halides, three metallocenes and OsO4), ωB97M-V is off by a mean of 0.31 Å³ (3.6%), which passes the limit of 6% that was set beforehand, as do its trends. It had no case like this one, so this counts as unchecked."], "doubts": ["Some of these results are doubtful; see the notes after them."], "vertical_ionisation_energy_eV": {"ωB97M-V": 9.1, "PBE0-D3(BJ)": 9.09, "r²SCAN-D4": 9.02, "B2GP-PLYP-D3(BJ)": 9.31, "CCSD(T)": 9.34}, "Hartree–Fock_orbitals_[binding_eV,kinetic_eV,electrons]": [[10.6, 44.2, 1], [11.2, 42.3, 1, "moved to the ionisation energy"], [11.5, 44.2, 1], [13.0, 29.1, 2], [13.2, 39.7, 2], [13.7, 27.3, 1], [13.9, 30.5, 2], [14.4, 29.2, 2], [14.7, 28.4, 1], [15.6, 32.8, 2], [16.2, 25.0, 2], [17.0, 23.6, 1], [17.2, 31.6, 2], [18.3, 28.0, 1], [20.8, 36.8, 1], [21.7, 35.6, 1], [22.6, 37.5, 2], [25.9, 38.3, 2], [28.0, 36.4, 2], [31.5, 43.5, 1], [33.5, 49.1, 1], [305.7, 435.9, 8], [423.3, 602.0, 2]], "BEB_cross_section_Å²": {"10 eV": 0.0616, "12 eV": 0.284, "15 eV": 1.14, "20 eV": 3.77, "30 eV": 7.97, "50 eV": 11.7, "70 eV": 12.6, "100 eV": 12.3, "200 eV": 9.88, "500 eV": 5.82, "1000 eV": 3.53}, "its_peak": {"eV": 78, "Å²": 12.6}, "BEB_rate_coefficient_for_Maxwellian_electrons_m³_per_s": {"kT = 2 eV": {"value": 2e-16, "with_the_methods'_highest_and_lowest_ionisation_energies": [1.9e-16, 2.1e-16]}, "kT = 3 eV": {"value": 1.8e-15, "with_the_methods'_highest_and_lowest_ionisation_energies": [1.8e-15, 1.8e-15]}, "kT = 5 eV": {"value": 1.3e-14, "with_the_methods'_highest_and_lowest_ionisation_energies": [1.3e-14, 1.3e-14]}, "kT = 10 eV": {"value": 7.8e-14, "with_the_methods'_highest_and_lowest_ionisation_energies": [7.7e-14, 7.8e-14]}}, "on_G₀W₀'s_levels": {"G₀W₀_levels_[binding_eV,kinetic_eV,electrons,make-up]": [[9.7, 45.5, 2, "66% N 2p"], [10.3, 46.4, 1, "61% N 2p"], [12.4, 40.7, 2, "70% C 2p"], [12.5, 29.8, 2, "52% C 2p, 47% H 1s"], [13.2, 30.1, 3, "56% C 2p, 39% H 1s"], [13.5, 29.2, 1, "52% C 2p, 38% H 1s"], [13.9, 29.1, 2, "55% C 2p, 36% H 1s"], [14.6, 32.9, 2, "71% C 2p"], [15.3, 25.5, 2, "65% C 2p, 30% H 1s"], [16.0, 24.1, 1, "62% C 2p, 27% H 1s"], [16.1, 32.1, 2, "55% C 2p, 22% N 2p"], [16.6, 26.2, 1, "55% C 2p, 23% H 1s"], [19.0, 37.0, 1, "37% C 2p, 28% H 1s"], [19.4, 36.4, 1, "33% C 2p, 30% H 1s"], [20.4, 38.6, 2, "39% C 2s, 34% H 1s"], [22.9, 39.3, 2, "44% C 2s, 27% H 1s"], [24.6, 37.4, 2, "57% C 2s, 24% H 1s"], [27.5, 45.2, 1, "36% C 2s, 34% N 2s"], [28.3, 48.2, 1, "42% N 2s, 30% C 2s"], [279.7, 435.5, 8, "99% C 1s", "DFT's"], [392.2, 601.4, 2, "100% N 1s", "DFT's"]], "BEB_cross_section_Å²": {"10 eV": 0.0379, "12 eV": 0.355, "15 eV": 1.54, "20 eV": 4.61, "30 eV": 9.29, "50 eV": 13.2, "70 eV": 14.0, "100 eV": 13.6, "200 eV": 10.8, "500 eV": 6.32, "1000 eV": 3.83}, "its_peak": {"eV": 74, "Å²": 14.0}, "BEB_rate_coefficient_for_Maxwellian_electrons_m³_per_s": {"kT = 2 eV": 2.5e-16, "kT = 3 eV": 2.3e-15, "kT = 5 eV": 1.6e-14, "kT = 10 eV": 9.1e-14}, "agreement": "Its first level, at 9.62 eV, is 6% above ωB97M-V's vertical ionisation energy. Its peak is 11% above that on Hartree–Fock's levels, and its rate at kT = 3 eV is 26% above theirs."}, "in_ωB97M-V": {"dipole_moment_D": 1.59, "mean_polarisability_Å³": 9.4}, "atoms_in_ωB97X-D3(BJ)_Å": "C 0.000 0.000 0.000; C 0.789 -0.676 -1.113; N 2.175 -0.849 -0.762; C 2.938 -1.479 -1.809; C 4.398 -1.665 -1.417; H -1.058 0.123 -0.282; H 0.419 0.994 0.221; H 0.046 -0.597 0.923; H 0.718 -0.090 -2.054; H 0.348 -1.666 -1.357; H 2.475 -2.456 -2.065; H 2.858 -0.871 -2.736; H 4.478 -2.292 -0.517; H 4.864 -0.693 -1.193; H 4.968 -2.146 -2.228", "notes_on_the_results": {"doubts": ["In the reference determinant of CCSD(T), NEt2⁺ at the neutral's structure is a mixture of spins (⟨S²⟩ is 0.57, against 0.00 for a pure singlet), which makes CCSD(T) less sure."]}, "run_times": ["ωB97X-D3(BJ) relaxations of a neutral species, with its vibrations, and its single points in four functionals and with spin–orbit coupling, and its ions at that structure, its Hartree–Fock orbitals and its dipole in small fields, in PySCF (15 atoms): 705 s on 4 vCPUs (AMD EPYC).", "ωB97X-D3(BJ) single points of a neutral and its cation, with the neutral's Hartree–Fock orbitals and G0W0 levels, in PySCF (15 atoms): 88 s on 4 vCPUs (AMD EPYC)."]}